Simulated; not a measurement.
{"formula": "La8PdSn2", "space_group": "C2/m", "property": "plasma frequency and Fermi velocity", "method": {"name": "r²SCAN", "program": "The DFT code and BoltzTraP2 26.3.1", "known_error": "In our tests on 28 metals, its plasma frequencies missed the measured ones by 13% in the median and were mostly too high, most of all in the magnets Fe and FeSn, at 1.7 and 2.6 times the measured."}, "notes": ["BoltzTraP2 interpolated the bands from 1332 irreducible k-points. The sums over the Fermi surface are at 300 K, without spin–orbit coupling. The plasma frequency is Drude's, unscreened. All electrons are taken to have one mean free path λ, which isn't calculated. Correlations that make electrons heavier are left out."], "structure": {"cell": {"a": 20.256, "b": 5.248, "c": 7.08, "beta": 107.09}, "sites": [["La", "4i", 0.0889, 0, 0.4572], ["La", "4i", 0.1505, 0, 0.9889], ["La", "4i", 0.2828, 0, 0.6921], ["La", "4i", 0.486, 0, 0.21], ["Pd", "2a", 0, 0, 0], ["Sn", "4i", 0.3231, 0, 0.2645]], "relaxed_in": "r²SCAN", "starting_structure": "a calculated one from the Alexandria database"}, "values": {"plasma_frequency_eV": 2.08, "rms_fermi_velocity_1e5_m_per_s": 2.44, "resistivity_times_mean_free_path_1e-16_ohm_m2": 29.4, "lowest_plasma_frequency_eV": 1.72, "highest_plasma_frequency_eV": 2.31, "resistivity_times_mean_free_path_along_best_axis_1e-16_ohm_m2": 24.8, "resistivity_times_mean_free_path_along_worst_axis_1e-16_ohm_m2": 39.8}, "ground_state": {"method": "r²SCAN", "program": "dft", "energy_above_hull_meV_per_atom": 44, "magnetic_order": "none"}, "notes_on_the_results": {"notes": ["The plasma frequency is 2.31 eV along b, 2.17 at 6° from c and 1.72 at 6° from the normal to the bc plane, with a root mean square of 2.08. On their own k-mesh, these sums have 0.91 states per eV and atom at the Fermi level.", "The resistivity times λ is 24.8 × 10⁻¹⁶ Ω m² along b, 27.4 at 6° from c and 39.8 at 6° from the normal to the bc plane, with a harmonic mean of 29.4."]}, "run_times": {"this_property": ["r²SCAN single point with band energies, 7 runs (11 atoms, 120 k-points): from 21 s (bands at 64 k-points) to 71 s (bands at 1,332 k-points) on 16 vCPUs (AMD EPYC), summing to 4.2 min.", "BoltzTraP2, band interpolation and Boltzmann transport, 4 runs (11 atoms): from 2 s (8 bands, 64 irreducible k-points) to 8 s (8 bands, 1,332 irreducible k-points) on 4 vCPUs (AMD EPYC), summing to 16 s.", "Together these used 68 vCPU-minutes."]}}